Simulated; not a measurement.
{"formula": "VMnGe", "space_group": "Pnma", "property": "relaxed structure and formation energy", "method": {"name": "r²SCAN", "program": "dft", "known_error": "On magnetic metals in our tests, it missed measured formation enthalpies by 0.08 eV per atom and volumes by 2% on average. Its competing phases and elements may have used any of our builds. Put on one zero, their energies agreed within 0.13 meV per atom in nine of ten, but about one magnetic run in fifty ended in another state."}, "notes": ["A learned potential took the relaxation's first steps, and DFT finished it. No distortion of lower symmetry was looked for, except any that an order of spins or orbitals brings, so the crystal may be unstable against one.", "The hull is built from a list of measured and predicted phases of these elements, in the same method. Most of those were relaxed by a learned potential and then loosely by DFT, which in a few left the potential's cell as it was.", "In our tests the cohesive energies of 22 transition metals missed by 0.4 eV per atom on average, and a compound carries its elements' errors in proportion.", "The states at the Fermi level are averaged over about 0.1 eV.", "The formation energy is relative to bcc V, antiferromagnetic δ-Mn (lower in r²SCAN than its usual form) and diamond Ge.", "r²SCAN can give a metal moments that are too large, or that the real one lacks, and can choose the wrong order.", "r²SCAN's large moments on Mn made several metals' volumes over 5% too large in our tests."], "structure": {"cell": {"a": 6.187, "b": 3.597, "c": 7.684}, "sites": [["V", "4c", 0.054, 0.25, 0.1981], ["Mn", "4c", 0.1374, 0.25, 0.5689], ["Ge", "4c", 0.2291, 0.25, 0.8793]], "relaxed_in": "r²SCAN", "before_relaxation": {"source": "a guess, made by putting other elements into another crystal's structure, and relaxing or resizing it with learned potentials", "space_group": "Pnma", "cell": {"a": 6.28, "b": 3.449, "c": 7.72}, "sites": [["V", "4c", 0.0542, 0.25, 0.1846], ["Mn", "4c", 0.1378, 0.25, 0.5731], ["Ge", "4c", 0.2395, 0.25, 0.8767]]}}, "values": {"formation_energy_eV_per_atom": -0.273, "energy_above_hull_meV_per_atom": 30, "cohesive_energy_eV_per_atom": 4.2, "band_gap_eV": 0.0, "states_at_fermi_level_per_eV_per_atom": 0.32, "unenhanced_sommerfeld_coefficient_mJ_per_K2_per_mol_of_atoms": 0.75, "density_g_per_cm3": 6.93, "volume_Å3_per_atom": 14.25, "magnetic_order": "ferrimagnetic", "kind_of_order_is_decided_in_this_method": true, "net_moment_μB_per_formula_unit": 2.01, "dimensions_of_bonding": 3, "is_polar": false, "nearest_neighbours_Å": {"Mn–Ge": 2.45, "V–Ge": 2.58}, "neighbours": {"V": "5 Ge (2 at 2.58, 2 at 2.64 and 1 at 2.68 Å), 5 Mn (4 at 2.80 and 1 at 2.90 Å) and 2 V at 3.19 Å", "Mn": "4 Ge (1 at 2.45, 2 at 2.46 and 1 at 2.56 Å), 2 Mn at 2.69 Å and 5 V (4 at 2.80 and 1 at 2.90 Å)", "Ge": "4 Mn (1 at 2.45, 2 at 2.46 and 1 at 2.56 Å) and 5 V (2 at 2.58, 2 at 2.64 and 1 at 2.68 Å)"}, "shortest_distances_of_other_pairs_Å": {"Ge–Ge": 3.6}, "lowest_mixture_of_other_formulas": [{"formula": "V5Ge3", "space_group": "I4/mcm", "share_of_atoms": 0.533, "formation_energy_eV_per_atom": -0.422, "structure_is_from": "the Materials Project"}, {"formula": "Mn5Ge2", "space_group": "Ibam", "share_of_atoms": 0.467, "formation_energy_eV_per_atom": -0.169, "structure_is_from": "the Materials Project"}], "energy_above_that_mixture_meV_per_atom": 30}, "notes_on_the_results": {"notes": ["Another structure of this formula, one built by analogy with a form of NbMnGe, in space group P-62m, lies 1 meV per atom below the crystal, which counts as a tie, and has nearly the same volume."]}, "run_times": {"relaxation_and_ground_state": ["The learned potential PET-OMat, first guess at the structure, which DFT may not use (12 atoms): 14 s on 4 vCPUs (AMD EPYC).", "r²SCAN single point (12 atoms, 60 k-points, spin-polarised): 38 s on 4 vCPUs (AMD EPYC).", "r²SCAN relaxation, 3 runs (12 atoms, 240 k-points, spin-polarised, 8 steps): 30 to 39 s each on 16 vCPUs (AMD EPYC), summing to 1.8 min.", "r²SCAN single point, 57 runs (spin-polarised): from 8 s to 59 s (both of those: 12 atoms, 270 k-points, light settings) on 16 vCPUs (AMD EPYC), summing to 25 min.", "r²SCAN single point with band energies (12 atoms, 540 k-points, bands at 250 k-points, spin-polarised): 33 s on 16 vCPUs (AMD EPYC).", "Together these used 7.4 vCPU-hours."]}}